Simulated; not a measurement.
{"material": "amorphous La₅₄Ti₄₆ oxide", "nominal_atomic_percent": {"La": 19.78, "O": 63.37, "Ti": 16.85}, "how_its_cells_were_made": "The learned potential PET-MAD-S 1.6 cooled 6 melts of about 101 atoms (starting temperature 3400 to 4100 K) at 74 to 250 K/ps, with its pressure corrected to DFT's, to 45% of their starting temperature, and then to 300 K in a few ps. VASP, in r²SCAN+rVV10 without spin, then relaxed each glass's atoms and volume at 0 K. Springs kept the hot anions from pairing. So fast a quench leaves more disorder than a real glass has, and the composition may really crystallise or unmix.", "cell": "Number 6 of 6. One cell's values scatter about the glass's.", "atoms_in_the_cell": {"La": 20, "O": 64, "Ti": 17}, "structure": {"method": "A learned potential's quench, last relaxed in r²SCAN+rVV10 by our DFT code.", "cubic_cell_side_angstrom": 11.236, "positions_angstrom": {"La": [[3.69, 3.5, 10.5], [0.45, 8.87, 3.93], [11.15, 4.07, 0.62], [5.7, 0.23, 4.94], [11.1, 4.06, 7.88], [9.49, 0.2, 5.43], [8.08, 2.99, 10.19], [1.93, 11.06, 6.84], [4.99, 10.87, 8.87], [2.9, 6.32, 1.84], [6.02, 7.89, 11.01], [0.32, 0.92, 9.93], [5.76, 5.72, 7.61], [2.48, 10.2, 0.46], [8.31, 9.76, 2.24], [8.61, 3.64, 3.57], [5.96, 0.93, 1.21], [2.56, 2.01, 2.46], [10.71, 8.51, 7.76], [6.17, 6.81, 3.92]], "O": [[4.04, 6.73, 6.0], [4.64, 7.89, 2.36], [7.52, 7.13, 1.66], [10.0, 10.68, 8.97], [9.51, 6.21, 7.66], [2.19, 8.82, 2.41], [1.04, 3.24, 9.77], [10.64, 5.25, 2.96], [3.55, 3.68, 5.5], [8.06, 2.14, 5.34], [2.19, 11.02, 9.27], [4.11, 5.24, 3.73], [7.28, 0.77, 10.09], [5.13, 2.13, 3.41], [4.19, 10.74, 6.62], [3.76, 1.39, 0.47], [8.65, 9.65, 7.03], [4.13, 10.87, 2.69], [5.44, 8.64, 7.41], [6.9, 0.44, 7.29], [2.67, 8.67, 7.64], [11.23, 2.09, 6.2], [2.17, 1.2, 4.69], [0.04, 10.0, 6.02], [8.36, 1.01, 1.95], [7.12, 3.79, 8.05], [7.11, 9.65, 9.15], [0.23, 9.48, 11.21], [2.32, 2.19, 7.26], [1.38, 4.91, 6.25], [3.97, 4.32, 8.19], [4.98, 5.71, 0.72], [5.15, 8.98, 4.7], [5.52, 2.36, 6.16], [1.36, 3.78, 3.99], [7.28, 7.17, 8.75], [6.33, 4.76, 5.37], [6.43, 9.92, 0.87], [0.93, 0.81, 1.14], [4.19, 6.65, 9.33], [8.46, 6.11, 3.91], [2.19, 7.63, 11.2], [9.88, 8.08, 2.64], [9.94, 4.61, 5.51], [0.96, 7.31, 9.13], [6.4, 4.43, 2.84], [9.67, 7.68, 9.97], [2.31, 4.06, 1.13], [10.38, 10.88, 3.17], [7.66, 10.48, 4.27], [6.1, 3.23, 0.29], [1.73, 6.47, 4.14], [7.35, 5.5, 10.52], [7.45, 7.21, 6.13], [8.62, 4.62, 1.37], [8.9, 1.78, 8.1], [9.82, 4.64, 9.78], [4.58, 1.9, 8.85], [10.02, 2.0, 0.1], [2.66, 9.27, 4.96], [10.84, 6.46, 0.79], [4.07, 9.13, 10.22], [10.61, 2.55, 2.74], [10.58, 7.2, 5.41]], "Ti": [[6.58, 4.86, 1.01], [0.26, 7.75, 10.87], [8.24, 11.17, 8.73], [5.19, 3.72, 4.4], [1.58, 2.66, 5.52], [7.35, 2.28, 7.01], [10.27, 1.1, 1.85], [2.94, 5.5, 5.24], [8.81, 6.2, 9.47], [7.24, 8.59, 7.56], [0.28, 5.22, 4.5], [9.24, 6.47, 2.11], [9.08, 6.29, 5.75], [3.96, 8.72, 6.24], [4.07, 2.76, 7.35], [3.79, 9.23, 3.33], [2.92, 7.82, 9.37]]}}, "density": {"method": "The volume that VASP's r²SCAN+rVV10 gave after the learned potential's quench.", "known_error": "It was 4% from the measured density (root mean square) in 45 oxide glasses and dense films.", "g_per_cm3": 5.4}, "thermal_conductivity": {"method": "Calculated by the harmonic theory of Allen and Feldman, in r²SCAN+rVV10 without spin, by our plane-wave PAW DFT code. That relaxed the cell's atoms again at its volume, to 0.003 eV/Å, and found its force constants by perturbation theory, at 500 eV and Γ. They were interpolated to 4×4×4 wavevectors, with the long-ranged forces of the Born charges. A mode's diffusivity sums its couplings to the others by the heat flux, and we gave that sum's delta function a Gaussian's standard deviation of 1 meV, which is four spacings of the lower half of the modes. The modes have Bose–Einstein statistics, and the structure is frozen at every temperature. Anharmonicity, the long free paths of sound waves, any electrons' heat and a film's interfaces are left out.", "known_error": "It usually reads low, and it failed its check on films. For about 55 bulk oxide glasses at room temperature, it gave a median 0.8 of the measured value, and 0.65 to 1.1 for eight in ten. About a quarter of those were measured as diffusivities, which we multiplied by our own heat capacities. For 19 oxide and nitride films the median was 0.8 too, but that range was 0.5 to 1.6, and it predicted the changes between one laboratory's films no better than assuming none. In–Zn and In–Ga–Zn oxides read 0.45 to 0.75, and no oxide of Hf or Zr could be checked. Other temperatures are nearly unchecked, and the cold values can be much lower still, as Si₃N₄'s was at 100 K.", "cautions": ["Some of these results are doubtful; see the notes after them."], "at_300_k_w_per_m_k": 0.834, "along_x_y_and_z_at_300_k_w_per_m_k": [0.841, 0.799, 0.862], "by_temperature_w_per_m_k": {"100 K": 0.415, "150 K": 0.576, "200 K": 0.693, "250 K": 0.776, "300 K": 0.834, "400 K": 0.906, "500 K": 0.946, "600 K": 0.97}, "notes_on_the_results": {"cautions": ["In this cell, some interpolated modes away from Γ are imaginary, and are left out."]}}, "dielectric_response": {"method": "Perturbation theory in r²SCAN+rVV10 by our DFT code, on a shifted 2×2×2 mesh, with the ions' part from the harmonic modes at Γ. One soft mode can dominate that part in a cell.", "known_error": "These weren't themselves checked against measurements. In 356 oxide cells both constants were a median 2% above those of a method in VASP, whose static constant erred by about 25% against measured oxides. That one was 1.6 to 1.8 times too high for five of nine films with much La or Zr, and only 0.4 to 0.6 of the four highest measured constants, those of Nb₂O₅, SrTa₂O₆, LaLuO₃ and a bismuth borate.", "electronic_dielectric_constant": 4.63, "static_dielectric_constant": 27.6, "mean_born_charges_e": {"La": 4.28, "O": -2.56, "Ti": 4.6}}, "notes_on_the_results": {"remarks": ["1 of the 6 melts showed Bragg peaks at first, and ended amorphous only when cooled again, faster."]}, "run_times": ["r²SCAN+rVV10 relaxation, perturbation theory with a field and Allen–Feldman sums in our DFT code (101 atoms): 645 s on 16 vCPUs (AMD EPYC)."]}